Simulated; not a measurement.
{"formula": "Ca2Cu5Au5", "space_group": "Pmmm", "property": "plasma frequency and Fermi velocity", "method": {"name": "r²SCAN", "program": "The DFT code and BoltzTraP2 26.3.1", "known_error": "In our tests on 28 metals, its plasma frequencies missed the measured ones by 13% in the median and were mostly too high, most of all in the magnets Fe and FeSn, at 1.7 and 2.6 times the measured."}, "notes": ["BoltzTraP2 interpolated the bands from 2924 irreducible k-points. The sums over the Fermi surface are at 300 K, without spin–orbit coupling. The plasma frequency is Drude's, unscreened. All electrons are taken to have one mean free path λ, which isn't calculated. Correlations that make electrons heavier are left out."], "structure": {"cell": {"a": 4.351, "b": 5.177, "c": 9.354}, "sites": [["Ca", "1a", 0, 0, 0], ["Ca", "1g", 0, 0.5, 0.5], ["Cu", "1d", 0.5, 0, 0.5], ["Cu", "4v", 0.5, 0.2489, 0.2598], ["Au", "1f", 0.5, 0.5, 0], ["Au", "2q", 0, 0, 0.3352], ["Au", "2r", 0, 0.5, 0.1834]], "relaxed_in": "r²SCAN", "starting_structure": "a calculated one from the Alexandria database"}, "values": {"plasma_frequency_eV": 5.85, "rms_fermi_velocity_1e5_m_per_s": 8.37, "resistivity_times_mean_free_path_1e-16_ohm_m2": 12.7, "lowest_plasma_frequency_eV": 4.8, "highest_plasma_frequency_eV": 7.42, "resistivity_times_mean_free_path_along_best_axis_1e-16_ohm_m2": 8.69, "resistivity_times_mean_free_path_along_worst_axis_1e-16_ohm_m2": 16.6}, "ground_state": {"method": "r²SCAN", "program": "dft", "energy_above_hull_meV_per_atom": 28, "magnetic_order": "none"}, "notes_on_the_results": {"notes": ["The plasma frequency is 7.42 eV along a, 4.95 along c and 4.80 along b, with a root mean square of 5.85. On their own k-mesh, these sums have 0.33 states per eV and atom at the Fermi level.", "The resistivity times λ is 8.69 × 10⁻¹⁶ Ω m² along a, 16.4 along c and 16.6 along b, with a harmonic mean of 12.7."]}, "run_times": {"this_property": ["r²SCAN single point with band energies, 13 runs (12 atoms, 210 k-points): from 13 s (bands at 75 k-points) to 77 s (bands at 572 k-points) on 16 vCPUs (Intel Xeon), summing to 7.9 min.", "BoltzTraP2, band interpolation and Boltzmann transport, 5 runs (12 atoms): from 6 s (6 bands, 75 irreducible k-points) to 53 s (8 bands, 2,924 irreducible k-points) on 4 vCPUs (AMD EPYC), summing to 87 s.", "Together these used 2.2 vCPU-hours."]}}